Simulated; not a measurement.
{"step": "RuCl4* → RuCl3* + Cl*", "covered_by": "Al*, 14 in the cell, or 13.8 a nm²", "face": "Ru(0001)", "about": "Part of a network of reactions for the thermal atomic layer deposition of Ru on itself. The slab was cut from the crystal at rev-vdW-DF2's lattice (a = 2.711, c = 4.276 Å), and is 6.4 Å thick, with its lowest 50% of atoms held. In rev-vdW-DF2's tests of this slab with Cl, CO and an adatom, a finer k-mesh than the energies' moved an energy of adsorption by up to 0.01 eV (0.5%), a wider cell (where the site was the same) by 0.01 eV (0.6%), and more held layers by 0.07 eV (3.3%), where the percentages are of those energies' mean size.", "method": "Plane-wave PAW DFT in our DFT code. rev-vdW-DF2 made the structures and vibrations, from starts that learned potentials proposed, and r²SCAN+rVV10, optB88-vdW and RPBE are single points on those structures. optB88-vdW is close kin to rev-vdW-DF2, so their agreement shows little. RPBE has no dispersion, so it binds large fragments too weakly, to the slab and to each other. A star marks what is adsorbed. Energies are electronic, with no zero-point energy unless they say so. PET-MAD ran with D3 dispersion. The slab is Ru64, with its lowest 32 atoms held, in a cell of 1.02 nm² by 25 Å, with a dipole correction. Its k-mesh is 2×2 shifted for structures and 3×3 shifted for energies, which are extrapolated from a Gaussian smearing of 0.2 eV. Each energy had a search for lower electronic states. rev-vdW-DF2's also tested for a magnet, and the other methods have spin only where it found one. In a bond or a structure the slab's atoms are marked (s) and the layer's (l), and z is from the slab's highest atom under the layer alone. Atoms count as bonded within 1.22 times the sum of their covalent radii plus 0.1 Å, and hollows of different stacking aren't told apart. Wavenumbers are with the slab held still, so by the reduced mass the stretch of a bond to one of its atoms is too low, by up to about half where that atom is much the lighter. The layer is held still too, so the stretch of a heavy atom's bond to one of its light atoms can be several times too low. The layer serves as the surface. Its atoms stay near their places in the lowest arrangement found in which all touch the slab, and none of the slab's moves by over about 1.8 Å. Each energy is taken against that layer alone. Whatever the equation names is added to the whole layer. Whether such a layer would form, or last at a process's temperature, isn't tested here. Each reactant and product is at its lowest found, in a cell of its own with the whole layer.", "the_layer_alone_in_rev-vdW-DF2": {"copies_by_their_bonds": {"Al to 3 Ru": 14}, "contacts_of_bonding_length_between_copies": {"Al–Al": 36}}, "search": "The learned potential PET-MAD began 18 scans and 40 guesses with the bonds half made, and refined the lowest. DFT tried 3 of its lowest paths, and a lower one may exist. Moves between sites are taken to be faster than the step.", "known_errors": ["Against 15 barriers of small molecules on Ru, Rh, Ir and NiAl, derived from measurements (three are those of functionals that match molecular beams, one of them RPBE), the mean absolute error was 0.41 eV (46% of the mean size) in rev-vdW-DF2, 0.50 (55%) in r²SCAN+rVV10, 0.35 (39%) in optB88-vdW and 0.16 (18%) in RPBE. On average rev-vdW-DF2 put the 7 from the gas 0.56 eV (77%) too low, the 5 splittings on the surface 0.29 eV (31%) too low and the 3 recombinations 0.28 eV (22%) too high. In rev-vdW-DF2, 29 differences between them of over 0.2 eV (0.87 on average) were 58% off, and 86% had the right sign. So rev-vdW-DF2 missed our pass mark (0.2 eV and 25%, with differences under 50% off and 85% right in sign). RPBE met it. Trends between faces are barely tested. No measured case had a halogen, a precursor or a large ligand, or was on Mo or a silicide.", "In all 26 whole reactions that were checked against tabulated enthalpies (of metal halides, carbonyls and RuO₄), all four methods put the way from the gaseous precursor to the film too far uphill, by a mean 1.6 to 1.9 eV a molecule (47% to 57% of the mean size). Their spread doesn't show this error, and how it's shared among the steps is unknown.", "That check is of clean faces. Among spectators only two values were checked, water's binding among O on Ru and CO's barrier to burning among O on Rh (with 0.44 of a layer, against the measured 0.5), and the mean absolute error was 0.18 eV (20% of the mean size) in rev-vdW-DF2, 0.33 (37%) in r²SCAN+rVV10, 0.18 (21%) in optB88-vdW and 0.27 (30%) in RPBE. These are too few for a pass.", "A lower arrangement may exist. A fragment that is no step's reactant has seldom had such a start.", "Of 161 random states and tops on covered faces, a search twice as long from another seed found one lower by over 0.1 eV for 29 (18%), by 1.12 eV at most, and only a higher one for 25. It found one for 1 of the 2 that had none.", "In 14 random cases with no spin in the narrower cells, VASP's r²SCAN+rVV10 gave the saddles' heights over their two ends within 0.008 eV of this program's on average (1.0% of their mean size), and 0.04 eV at worst."], "outcome": "The top is a saddle that was converged on DFT's forces, with a negative curvature along its mode. DFT relaxations from its two sides gave the structures before and after it. Those could stop at 0.05 eV/Å, so either may be a shelf and no true minimum.", "top_above_the_reactants_eV": {"covered": {"rev-vdW-DF2": 0.36, "r²SCAN+rVV10": 0.48, "optB88-vdW": 0.39, "RPBE": 0.38, "range": "0.12 eV, 30% of their mean size (0.12 eV without RPBE)"}, "clean": {"rev-vdW-DF2": 0.25, "r²SCAN+rVV10": 0.3, "optB88-vdW": 0.27, "RPBE": 0.28}}, "top_above_the_free_molecule_eV": {"covered": {"rev-vdW-DF2": -5.48, "r²SCAN+rVV10": -5.76, "optB88-vdW": -5.52, "RPBE": -3.8, "range": "1.96 eV, 38% of their mean size (0.28 eV without RPBE)", "signs": "agree"}, "clean": {"rev-vdW-DF2": -5.91, "r²SCAN+rVV10": -6.44, "optB88-vdW": -5.77, "RPBE": -3.63}}, "rise_of_the_top_from_the_clean_face_eV": {"rev-vdW-DF2": 0.43, "r²SCAN+rVV10": 0.68, "optB88-vdW": 0.25, "RPBE": -0.18, "range": "0.86 eV, 223% of their mean size (0.43 eV without RPBE)", "signs": "differ, but only by RPBE's"}, "rates": {"about": "By transition-state theory, at kT/h over the highest in free energy of the top and the two sides, with no tunnelling, diffusion or count of equivalent paths. Where two fragments meet, a constant is per site, and is to be multiplied by both coverages. The adsorbate's atoms vibrate harmonically on a rigid slab, with imaginary modes and those under 50 cm⁻¹ raised to that, which understates the entropy of what is loosely bound. They leave out the layer's own vibrations and the entropy of its arrangements. The products apart have no energy here, so no rise to them is counted.", "°C": [200, 300, 400], "forward": {"rev-vdW-DF2_zero_point_change_to_the_top_eV": -0.03, "rev-vdW-DF2_prefactor_over_the_top_at_300_°C_per_s": "1.3e+13", "log10_rate_constant_per_s": {"rev-vdW-DF2": [9.5, 10.2, 10.6], "r²SCAN+rVV10": [8.3, 9.1, 9.8], "optB88-vdW": [9.2, 9.9, 10.4], "RPBE": [9.3, 10.0, 10.5], "range": [1.2, 1.1, 0.8], "range_without_RPBE": [1.2, 1.1, 0.8]}}, "from_the_gas": {"about": "Of an ideal gas that is trapped at every collision, and then either leaves or takes this step, on 15 sites a nm².", "collisions_per_site_and_s_at_10_Pa": [5200.0, 4700.0, 4300.0], "log10_chance_per_collision": {"rev-vdW-DF2": [0.0, 0.0, 0.0], "r²SCAN+rVV10": [0.0, 0.0, 0.0], "optB88-vdW": [0.0, 0.0, 0.0], "RPBE": [0.0, 0.0, 0.0], "range": [0.0, 0.0, 0.0], "range_without_RPBE": [0.0, 0.0, 0.0]}}}, "in_rev-vdW-DF2": {"apart": {"RuCl4*": "Ru to 2 Al; Cl to 1 Al (×4)"}, "along_the_path": {"before": {"eV_against_the_top_on_the_structures_mesh": -0.24, "parting_Ru1–Cl3_Å": 2.4, "bonded": "Ru to 3 Al; Cl to 1 Al (×4)"}, "top": {"eV_against_the_top_on_the_structures_mesh": 0.0, "parting_Ru1–Cl3_Å": 2.76, "bonded": "Ru to 3 Al; Cl to 2 Al (×2); Cl to 1 Al (×2)"}, "after": {"eV_against_the_top_on_the_structures_mesh": -1.09, "parting_Ru1–Cl3_Å": 3.74, "bonded": "Ru to 3 Al; Cl to 1 Al (×3); Cl to 2 Al"}}, "at_the_top": {"bonds_to_the_slab_Å": {"Ru1–Al(l)": [2.47, 2.52, 2.54], "Cl2–Al(l)": [2.5, 2.84], "Cl3–Al(l)": [2.46, 2.48], "Cl4–Al(l)": [2.42], "Cl5–Al(l)": [2.4]}, "own_bonds_Å": {"Ru1–Cl2": 2.39, "Ru1–Cl3": 2.76, "Ru1–Cl4": 2.54, "Ru1–Cl5": 2.41}, "bader_charge_e": "not given, as its basins were doubtful", "work_function_eV": {"the_layer_alone": 4.55, "with_it": 4.74}, "moment_of_the_cell_μB": 0.48, "wavenumbers_cm-1": "172i 52 58 64 89 113 123 133 143 172 181 190 195 243 278", "structure_Å": "Ru1 0.00 0.00 3.94; Cl2 2.22 0.81 4.28; Cl3 1.26 -2.45 3.98; Cl4 -0.67 2.42 4.32; Cl5 -2.15 -1.00 4.36; Al(l) -1.44 0.85 2.02; Al(l) 0.07 -1.58 1.98; Al(l) 1.27 0.78 1.97; Al(l) 3.95 0.82 2.02; Al(l) 2.58 -3.05 2.00; Al(l) -0.17 3.35 2.13; Al(l) -2.90 -1.53 2.15"}}, "notes": ["Each method takes the free molecule at its own lowest spin, with 0 unpaired electrons in rev-vdW-DF2, but 4 in r²SCAN+rVV10. On the surface they all began from rev-vdW-DF2's spin, so one that favours another may bind it too weakly, by up to several tenths of an eV.", "Past the top further bonds part, to give RuCl2* + 2 Cl*, so the path doesn't end at the equation's products."], "doubts": ["Some of these results are doubtful; see the notes after them."], "notes_on_the_results": {"doubts": ["On PET-MAD 47 of 112 starts of RuCl4* on the clean face broke up, so it may split as it lands. Its state is only the lowest that stayed whole."]}, "run_times": ["a search for a fragment's layers with the learned potential PET-MAD (84 atoms): 786 s on 16 vCPUs (AMD EPYC).", "anneals by molecular dynamics, and relaxations with a learned potential, and not DFT (78 atoms): 122 s on one shared H100.", "relaxations with a learned potential, and not DFT (78 atoms): 1 s on one shared H100.", "rev-vdW-DF2 relaxation of a slab in our DFT code, 3 runs (78 atoms): 26 to 43 s each on 16 vCPUs (AMD EPYC).", "rev-vdW-DF2 single point on a slab in our DFT code, with a search for lower electronic states, 4 runs (78 to 83 atoms): 35 to 893 s each on 16 vCPUs (AMD EPYC, Intel Xeon).", "a search for a fragment's poses with the learned potential PET-MAD (83 atoms): 638 s on 16 vCPUs (AMD EPYC).", "a search for a step's saddles with the learned potential PET-MAD (83 atoms): 891 s on 16 vCPUs (Intel Xeon).", "rev-vdW-DF2 search for a saddle and its ends in our DFT code, with the learned potential PET-MAD choosing the steps (83 atoms): 5,433 s on 16 vCPUs (Intel Xeon).", "r²SCAN+rVV10 single point on a slab in our DFT code, with a search for lower electronic states, 2 runs (78 to 83 atoms): 201 to 481 s each on 16 vCPUs (AMD EPYC, Intel Xeon).", "optB88-vdW single point on a slab in our DFT code, with a search for lower electronic states, 2 runs (78 to 83 atoms): 203 to 491 s each on 16 vCPUs (Intel Xeon).", "RPBE single point on a slab in our DFT code, with a search for lower electronic states, 2 runs (78 to 83 atoms): 59 to 287 s each on 16 vCPUs (Intel Xeon).", "rev-vdW-DF2 force constants of an adsorbate by finite differences in our DFT code (83 atoms): 784 s on 16 vCPUs (AMD EPYC)."]}